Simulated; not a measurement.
{"formula": "Bi2WO6", "space_group": "Pca2_1", "property": "relaxed structure and ground state", "method": {"name": "r²SCAN", "program": "VASP 6.6.1", "in_general": "The crystal is relaxed with density functional theory in VASP, a plane-wave PAW code, using r²SCAN, a meta-GGA functional, with spin. DFT starts from a learned potential's guess (PET-MAD or PET-OMat) where that lies near the starting structure, and from the starting structure too where the guess goes far. A few collinear magnetic orders are tried wherever a moment survives, and the relaxation keeps the starting symmetry unless such an order lowers it. All this is at 0 K, for perfectly ordered crystals, without zero-point energy, spin–orbit coupling, a Hubbard U or long-range dispersion forces. VASP gives the energies, forces and stresses, and our own optimiser moves the atoms and the cell, with the stress corrected for the finite cutoff.", "caveats": ["Spin–orbit coupling, which is left out, may narrow this gap. In our tests on 266 insulators with bismuth, pooled over methods from PBE and r²SCAN to hybrids and G₀W₀, it took 0.45 eV off the gap in the median, and up to 1.7."]}, "structure": {"cell": {"a": 5.481, "b": 16.582, "c": 5.497}, "sites": [["Bi", "4a", 0.0227, 0.0768, 0], ["Bi", "4a", 0.0238, 0.5769, 0.4922], ["W", "4a", -0.0036, 0.7502, 0.0301], ["O", "4a", 0.0708, 0.1421, 0.6073], ["O", "4a", 0.0753, 0.6428, 0.097], ["O", "4a", 0.2191, 0.7694, 0.7977], ["O", "4a", 0.231, 0.2689, 0.8457], ["O", "4a", 0.2362, 1.0003, 0.2849], ["O", "4a", 0.236, 0.5003, 0.7762]], "relaxed_in": "r²SCAN", "starting_structure": "a measured one from the Crystallography Open Database", "before_relaxation": {"space_group": "Pca2_1", "cell": {"a": 5.434, "b": 16.432, "c": 5.456}, "sites": [["Bi", "4a", 0.0141, 0.0747, 0], ["Bi", "4a", 0.0261, 0.5803, 0.488], ["W", "4a", 0.0016, 0.7512, 0.015], ["O", "4a", 0.045, 0.1388, 0.595], ["O", "4a", 0.071, 0.6435, 0.078], ["O", "4a", 0.205, 0.7651, 0.771], ["O", "4a", 0.212, 0.265, 0.848], ["O", "4a", 0.238, 0.999, 0.282], ["O", "4a", 0.241, 0.5032, 0.773]]}}, "values": {"volume_Å3_per_atom": 13.88, "density_g_per_cm3": 9.28, "formation_energy_eV_per_atom": -1.845, "cohesive_energy_eV_per_atom": 5.11, "band_gap_eV": 2.5, "least_direct_gap_eV": 2.5, "magnetic_order": "none"}, "measured": ["Measured at 296 K: a = 5.434 Å, b = 16.432 Å and c = 5.456 Å (Okudera et al., Acta Crystallographica B, 2018; COD 2108252). The relaxed volume is 2.5% larger. In the measured cell, the relaxed fractional coordinates put every atom within 0.16 Å of its measured place."], "notes_on_the_results": {"notes": ["Relaxed Bi₂WO₆: space group Pca2_1, 36 atoms in the primitive cell, 13.88 Å³ per atom, 9.28 g/cm³", "Neighbours: Bi1 has 6 O at 2.18 to 2.56 Å. Bi2 has 7 O (6 at 2.18 to 2.56 and 1 at 3.02 Å) [3 more O at 3.51 to 3.59 Å]. W has 6 O (4 at 1.80 to 1.87 and 2 at 2.16 to 2.17 Å) [WO₆ octahedron, uneven bonds, angles 81 to 100°]. O1 and O2 have 1 W at 1.87 Å and 2 Bi at 2.43 to 2.55 Å. O3 has 2 W at 1.80 and 2.17 Å (161° apart). O4 has 2 W at 1.80 and 2.16 Å (153° apart) and 1 Bi at 3.02 Å. O5 and O6 have 4 Bi at 2.18 to 2.56 Å. The shortest Bi–Bi distance is 3.70 Å, Bi–W 3.84 Å and W–W 3.85 Å.", "DFT ends in this structure both from the starting structure and from a learned potential's guess.", "Formation energy: −1.845 eV per atom, from rhombohedral Bi (space group R-3m), bcc W (space group Im-3m) and O₂ molecules.", "Magnetism: no moments survive from a start with parallel spins.", "Band gap (r²SCAN): 2.50 eV, direct, at Γ. Spin–orbit coupling, which is left out, may narrow this gap. In our tests on 266 insulators with bismuth, pooled over methods from PBE and r²SCAN to hybrids and G₀W₀, it took 0.45 eV off the gap in the median, and up to 1.7."]}, "run_times": {"this_calculation": ["The learned potential PET-MAD, first guess at the structure, which DFT may not use (36 atoms): 10 s on 4 vCPUs (AMD EPYC).", "VASP, r²SCAN single point, 2 runs (36 atoms, 12 k-points, spin-polarised, light settings): 15 to 17 min each on 4 vCPUs (AMD EPYC).", "VASP, r²SCAN single point (36 atoms, 50 k-points): 9.6 min on 16 vCPUs (AMD EPYC).", "The learned potential PET-OMat, finite-difference Hessian to precondition DFT's relaxation, 2 runs (36 atoms): 14 to 18 s each on 4 vCPUs (AMD EPYC).", "VASP, r²SCAN relaxation, 2 runs (36 atoms): 18 min (12 k-points, 5 steps) and 18 min (9 k-points, 7 steps) on 16 vCPUs (AMD EPYC).", "VASP, r²SCAN single point with band energies (36 atoms, 18 k-points, bands at 51 k-points): 22 min on 16 vCPUs (Intel Xeon).", "Together these used 20 vCPU-hours."]}}